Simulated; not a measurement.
{"material": "amorphous SiO₂/largely crystalline HfO₂ with an oxide layer of 75% Nb and 25% Mg", "family": "dipole layers between amorphous silica and largely crystalline hafnia", "design": {"dopant": "Mg", "codopant": "Nb", "share": 75}, "added_cations_1e14_per_cm2": {"Mg": 1.81, "Nb": 5.44}, "method": "Learned potentials made this structure. NEP89 quenched the two films, and PET-MAD relaxed them, and then, with every mass set to 25 u, melted the middle of the stack at 5000 K, held it at 3200 K for 4.5 ps, cooled it to 1400 K in 9 ps and then to 100 K, and relaxed it. r²SCAN at 500 eV (PAW, Γ point, dipole correction) then relaxed it for up to 12 steps, towards 0.12 eV/Å. Atoms tagged 0 stayed where the potentials put them, and those tagged 2 moved as one body. The undoped stacks' and crystalline oxides' values were calculated beforehand in the DFT code, with the same PAW files. A threshold shift is the vacuum step of a blank, which is the same stack with a layer of HfO₂, less this stack's.", "check_against_measurements": "This method missed its check: for six elements, differences between mean shifts were 0.32 V off, where 0.25 was allowed and predicting no change gives 0.44. That supports a large change's direction, and not its size. The other quantities are unchecked. No measured shift was compared for Nb.", "limits": "There is no silicon channel, gate metal or fixed charge, and the layer was put at the interface by hand. The potentials have no explicit long-range electrostatics. PET-MAD's energies favour large dipoles more than r²SCAN's do, so it probably exaggerates differences between layers. The slab's free faces can set its gap. The melt's height is fixed by an assumed volume for each oxide, which the added thickness mostly repeats.", "note": "This is one small glass. Its step scatters from glass to glass by 0.6 to 1.2 V, depending on the layer, so only the mean of many is a prediction. A state's shares are as the DFT code divides it among the atoms, and another division would give other shares.", "zero_of_the_shifts": "The blank only adds HfO₂ to HfO₂, which should shift nothing, yet its vacuum step lies 0.26 ± 0.05 V from that of the stack with no layer, for an unknown cause. So the zero of these shifts is unsure by about that much, and those from the blank were mostly more negative than the measured ones. This layer's mean shift is negative from the blank and positive from the stack with no layer, so the calculation doesn't show which way it moves a threshold.", "threshold_shift_of_all_cells_V": {"mean": -0.23, "standard_error": 0.07, "cells": 128, "mean_from_the_stack_with_no_layer": 0.035}, "r2SCAN": {"vacuum_step_hafnia_less_silica_eV": -1.886, "slab_gap_eV": 3.59, "highest_filled_state_shares": {"O": 0.94, "Si": 0.04, "Hf": 0.0, "Mg": 0.01, "Nb": 0.01}, "lowest_empty_state_shares": {"O": 0.32, "Si": 0.0, "Hf": 0.06, "Mg": 0.0, "Nb": 0.61}, "threshold_shift_V": 0.87, "largest_force_left_eV_per_angstrom": 0.115, "dopants": {"Mg": {"effective_coordination_number": 4.79, "oxygen_bond_angstrom": 2.022, "share_of_its_oxygens_on_Si": 0.22, "share_of_its_oxygens_on_Hf": 0.44}, "Nb": {"effective_coordination_number": 4.48, "oxygen_bond_angstrom": 1.89, "share_of_its_oxygens_on_Si": 0.24, "share_of_its_oxygens_on_Hf": 0.48}}, "Si_O_Si_bridges": 43, "oxygens_on_one_Si": 10, "O_O_bonds": 0}, "structure_from_the_learned_potentials": {"cell_angstrom": [10.5, 10.5, 29.0], "elements": "O Si O O O Si Si Si Si O O Si O O O O Si O O O O O O Si O Si O O O O O Si O O O O Si O O Si O O Si O Si Si O O O Si Si Si Si O Si Si O Si O O O Si Si O O O O O O O O O O Hf O O O Hf Hf Hf O O O Hf O O O O Hf Hf Hf Hf O Hf Hf O O O O O Hf Hf O O O Hf Hf Hf O O O O O O O Hf O O O O O O O Hf O O Hf Hf Hf O O Hf O O O O Hf O O O O O O Hf O Mg O Mg O Nb Nb O O O Nb O Nb O O O O Nb Nb O O O O O O", "tags": "1001110111111100000110001101011101111010101110000101000111010000011100012222111221212111111121221122212122212222111211122112121221112211221122121111111111111111111111111", "positions_angstrom": [[4.756, 8.983, 12.02], [4.524, 10.298, 5.664], [1.972, 4.996, 6.21], [3.188, 10.434, 9.655], [0.99, 5.801, 12.529], [3.443, 2.985, 11.207], [3.104, 3.962, 6.781], [8.76, 8.062, 14.876], [5.932, 9.063, 10.916], [0.863, 7.793, 10.496], [10.08, 7.072, 14.852], [1.308, 7.34, 12.004], [2.184, 2.343, 10.349], [9.494, 4.072, 10.998], [4.598, 0.019, 7.302], [3.506, 0.895, 5.001], [0.924, 6.164, 6.676], [7.426, 4.479, 6.058], [9.435, 8.549, 8.374], [3.028, 5.264, 14.517], [6.776, 10.368, 11.28], [1.912, 10.171, 6.606], [0.801, 6.593, 8.245], [9.848, 1.529, 6.009], [9.206, 9.481, 14.247], [7.019, 5.753, 13.697], [3.828, 8.836, 5.44], [9.307, 0.042, 11.83], [4.62, 3.964, 6.114], [3.1, 4.234, 12.149], [4.886, 5.976, 9.958], [10.347, 7.428, 9.245], [3.237, 8.404, 7.959], [3.801, 1.511, 11.869], [5.838, 5.937, 12.564], [2.932, 7.077, 12.47], [2.621, 0.83, 10.881], [7.57, 10.186, 7.258], [9.759, 2.572, 13.311], [2.565, 8.672, 6.485], [7.71, 7.222, 13.934], [9.697, 3.078, 6.415], [8.803, 3.357, 12.323], [6.768, 7.68, 10.908], [6.148, 6.188, 10.98], [2.15, 1.126, 5.884], [9.974, 0.565, 7.322], [9.91, 5.659, 6.292], [6.497, 2.114, 6.645], [4.726, 4.575, 9.127], [7.138, 0.727, 6.074], [8.099, 0.731, 11.002], [8.919, 4.444, 6.764], [8.658, 4.427, 8.382], [4.135, 9.626, 8.587], [8.699, 4.96, 9.912], [5.416, 9.143, 9.389], [2.563, 5.491, 12.998], [6.092, 4.233, 8.26], [1.495, 0.153, 11.787], [2.488, 2.455, 6.78], [8.942, 10.105, 8.14], [6.124, 3.7, 6.716], [1.508, 7.546, 6.002], [8.492, 1.073, 5.229], [7.207, 5.09, 10.504], [8.587, 0.448, 9.482], [9.256, 6.47, 9.9], [3.309, 4.565, 8.246], [6.03, 0.002, 5.128], [0.724, 1.404, 5.152], [4.646, 3.407, 10.232], [3.558, 2.695, 22.181], [5.308, 3.812, 22.462], [0.061, 5.222, 21.98], [5.301, 5.183, 23.931], [6.993, 6.663, 18.3], [6.933, 0.08, 19.924], [7.074, 5.334, 19.831], [7.061, 1.229, 23.572], [7.059, 10.472, 21.99], [8.839, 4.082, 20.257], [1.807, 10.432, 23.944], [5.078, 2.815, 18.422], [7.056, 7.946, 22.172], [5.295, 1.304, 19.926], [1.878, 9.255, 20.241], [8.789, 2.846, 16.585], [1.955, 8.184, 18.206], [3.585, 0.139, 19.824], [0.028, 5.462, 19.835], [1.737, 2.641, 18.712], [3.546, 5.223, 21.98], [4.373, 5.609, 15.977], [8.812, 3.81, 22.465], [8.805, 5.185, 23.932], [0.114, 3.986, 18.42], [5.284, 4.046, 20.189], [8.814, 10.433, 23.942], [5.309, 10.433, 23.945], [5.306, 9.063, 22.472], [3.54, 5.393, 19.826], [3.555, 10.471, 21.988], [10.383, 1.477, 18.658], [0.061, 2.696, 22.183], [3.552, 6.474, 23.566], [1.809, 3.813, 22.468], [0.171, 10.409, 19.885], [0.06, 10.473, 21.984], [0.054, 7.947, 22.176], [5.312, 2.376, 23.991], [1.801, 7.626, 23.995], [10.009, 6.364, 17.82], [5.278, 6.561, 20.258], [1.822, 9.858, 16.95], [3.56, 1.226, 23.572], [4.196, 6.422, 17.913], [5.742, 9.942, 14.6], [3.318, 3.96, 18.454], [1.811, 2.375, 23.999], [5.306, 7.623, 23.994], [6.334, 5.34, 15.113], [5.063, 3.824, 16.629], [7.053, 6.476, 23.561], [1.754, 4.104, 20.381], [7.051, 5.222, 21.976], [5.394, 7.882, 18.785], [8.806, 9.064, 22.468], [0.06, 1.224, 23.572], [6.092, 1.35, 17.234], [5.266, 9.275, 20.396], [8.649, 7.987, 18.412], [7.062, 2.697, 22.178], [8.802, 7.626, 23.992], [7.133, 3.877, 18.308], [1.398, 2.222, 16.647], [1.804, 9.064, 22.469], [3.554, 7.946, 22.181], [8.051, 1.584, 19.44], [1.855, 1.254, 20.178], [1.805, 5.184, 23.942], [8.81, 2.376, 23.998], [8.802, 9.489, 20.294], [0.054, 6.478, 23.565], [6.953, 9.221, 18.451], [10.275, 2.635, 15.173], [6.66, 2.38, 14.638], [7.016, 3.748, 16.101], [0.039, 8.889, 18.502], [0.095, 10.254, 13.096], [5.667, 1.165, 15.444], [0.437, 4.436, 15.51], [8.398, 8.218, 16.425], [0.755, 0.84, 14.575], [0.393, 6.068, 16.159], [2.929, 9.717, 14.407], [4.376, 8.802, 13.895], [0.716, 8.478, 12.964], [2.022, 6.896, 16.603], [7.851, 2.23, 11.53], [8.015, 4.563, 13.184], [2.186, 0.743, 15.85], [8.946, 2.89, 18.443], [8.838, 6.629, 20.046], [3.75, 9.086, 18.412], [3.436, 1.448, 18.196], [4.639, 7.43, 15.085], [3.846, 1.544, 15.284], [1.81, 6.562, 19.528]]}, "structure_after_r2SCAN": {"cell_angstrom": [10.5, 10.5, 29.0], "elements": "O Si O O O Si Si Si Si O O Si O O O O Si O O O O O O Si O Si O O O O O Si O O O O Si O O Si O O Si O Si Si O O O Si Si Si Si O Si Si O Si O O O Si Si O O O O O O O O O O Hf O O O Hf Hf Hf O O O Hf O O O O Hf Hf Hf Hf O Hf Hf O O O O O Hf Hf O O O Hf Hf Hf O O O O O O O Hf O O O O O O O Hf O O Hf Hf Hf O O Hf O O O O Hf O O O O O O Hf O Mg O Mg O Nb Nb O O O Nb O Nb O O O O Nb Nb O O O O O O", "tags": "1001110111111100000110001101011101111010101110000101000111010000011100012222111221212111111121221122212122212222111211122112121221112211221122121111111111111111111111111", "positions_angstrom": [[4.588, 8.896, 11.975], [4.524, 10.298, 5.664], [1.972, 4.996, 6.21], [3.157, 10.376, 9.646], [0.961, 5.657, 12.349], [3.409, 2.856, 11.087], [3.104, 3.962, 6.781], [8.604, 7.777, 14.652], [5.828, 8.997, 10.944], [0.875, 7.774, 10.476], [9.803, 6.664, 14.437], [1.274, 7.225, 11.954], [2.107, 2.214, 10.309], [9.467, 3.996, 10.966], [4.598, 0.019, 7.302], [3.506, 0.895, 5.001], [0.924, 6.164, 6.676], [7.426, 4.479, 6.058], [9.435, 8.549, 8.374], [2.892, 4.923, 14.374], [6.71, 10.276, 11.318], [1.912, 10.171, 6.606], [0.801, 6.593, 8.245], [9.848, 1.529, 6.009], [9.068, 9.217, 14.112], [6.885, 5.511, 13.609], [3.828, 8.836, 5.44], [9.247, -0.067, 11.794], [4.62, 3.964, 6.114], [3.096, 4.172, 11.934], [4.829, 5.885, 9.961], [10.338, 7.419, 9.234], [3.237, 8.404, 7.959], [3.744, 1.426, 11.832], [5.692, 5.68, 12.497], [2.891, 6.94, 12.509], [2.554, 0.718, 10.882], [7.57, 10.186, 7.258], [9.744, 2.409, 13.21], [2.565, 8.672, 6.485], [7.413, 7.043, 13.81], [9.697, 3.078, 6.415], [8.778, 3.224, 12.255], [6.652, 7.604, 10.988], [6.084, 6.098, 10.967], [2.15, 1.126, 5.884], [9.974, 0.565, 7.322], [9.91, 5.659, 6.292], [6.497, 2.114, 6.645], [4.714, 4.504, 9.108], [7.138, 0.727, 6.074], [8.03, 0.633, 10.994], [8.919, 4.444, 6.764], [8.658, 4.427, 8.382], [4.135, 9.626, 8.587], [8.699, 4.941, 9.909], [5.406, 9.11, 9.389], [2.493, 5.305, 12.874], [6.092, 4.233, 8.26], [1.458, -0.009, 11.784], [2.488, 2.455, 6.78], [8.942, 10.105, 8.14], [6.124, 3.7, 6.716], [1.508, 7.546, 6.002], [8.492, 1.073, 5.229], [7.206, 5.073, 10.488], [8.538, 0.408, 9.48], [9.272, 6.45, 9.922], [3.309, 4.565, 8.246], [6.03, 0.002, 5.128], [0.724, 1.404, 5.152], [4.621, 3.242, 10.107], [3.333, 2.192, 21.921], [5.083, 3.308, 22.202], [-0.164, 4.719, 21.72], [5.076, 4.679, 23.671], [6.761, 6.163, 18.038], [6.7, -0.407, 19.66], [6.849, 4.848, 19.586], [6.836, 0.726, 23.311], [6.834, 9.969, 21.73], [8.609, 3.593, 20.009], [1.582, 9.929, 23.683], [4.916, 2.334, 18.16], [6.83, 7.443, 21.912], [5.039, 0.804, 19.638], [1.68, 8.757, 20.007], [8.653, 2.434, 16.381], [1.742, 7.729, 17.988], [3.361, -0.372, 19.549], [-0.2, 5.0, 19.59], [1.519, 2.188, 18.504], [3.321, 4.719, 21.72], [4.28, 5.161, 15.776], [8.587, 3.307, 22.205], [8.58, 4.682, 23.672], [-0.102, 3.49, 18.239], [5.086, 3.55, 19.945], [8.588, 9.93, 23.682], [5.084, 9.93, 23.685], [5.081, 8.56, 22.212], [3.315, 4.892, 19.577], [3.33, 9.968, 21.728], [10.146, 0.989, 18.432], [-0.164, 2.192, 21.922], [3.327, 5.97, 23.306], [1.584, 3.31, 22.208], [-0.04, 9.904, 19.619], [-0.165, 9.97, 21.724], [-0.171, 7.444, 21.915], [5.087, 1.872, 23.731], [1.576, 7.123, 23.735], [9.698, 5.824, 17.626], [5.045, 6.068, 20.003], [1.504, 9.573, 17.013], [3.334, 0.723, 23.311], [3.922, 5.921, 17.67], [5.608, 9.529, 14.47], [3.148, 3.424, 18.235], [1.586, 1.872, 23.739], [5.081, 7.12, 23.733], [6.249, 4.996, 15.012], [4.924, 3.343, 16.369], [6.828, 5.973, 23.301], [1.551, 3.624, 20.134], [6.826, 4.718, 21.716], [5.17, 7.388, 18.531], [8.581, 8.56, 22.208], [-0.165, 0.721, 23.312], [5.952, 0.886, 17.015], [5.039, 8.776, 20.138], [8.416, 7.502, 18.224], [6.837, 2.193, 21.918], [8.577, 7.122, 23.732], [6.922, 3.394, 18.072], [1.244, 1.926, 16.468], [1.579, 8.56, 22.209], [3.329, 7.443, 21.921], [7.8, 1.121, 19.25], [1.66, 0.747, 19.908], [1.58, 4.68, 23.682], [8.584, 1.873, 23.738], [8.564, 9.008, 20.031], [-0.171, 5.974, 23.305], [6.716, 8.727, 18.191], [10.248, 2.32, 15.068], [6.586, 1.98, 14.422], [6.907, 3.33, 15.87], [-0.193, 8.319, 18.344], [0.018, 10.053, 13.052], [5.545, 0.783, 15.207], [0.309, 4.165, 15.346], [8.377, 7.794, 16.24], [0.68, 0.527, 14.544], [0.037, 5.793, 15.907], [2.805, 9.3, 14.541], [4.192, 8.415, 13.825], [0.694, 8.295, 12.979], [1.645, 6.649, 16.311], [7.791, 2.146, 11.471], [7.958, 4.386, 13.136], [2.136, 0.378, 15.888], [8.74, 2.4, 18.239], [8.586, 6.142, 19.853], [3.559, 8.594, 18.131], [3.211, 0.917, 17.837], [4.531, 7.033, 14.998], [3.713, 1.167, 15.108], [1.592, 6.062, 19.272]]}, "run_times": ["melt and quench of 2 cells with the learned potential PET-MAD, 64 runs (169 atoms): 3,470 to 7,090 s each on 4 vCPUs (AMD EPYC, Intel Xeon).", "r²SCAN relaxation, 128 runs (169 atoms): 114 to 1,054 s each on 16 vCPUs (AMD EPYC, Intel Xeon).", "HSE06 single point, 4 runs (169 atoms): 475 to 845 s each on 16 vCPUs (AMD EPYC, Intel Xeon)."]}